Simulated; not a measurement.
{"formula": "Cs2NaGdP2", "space_group": "Ibam", "property": "relaxed structure and formation energy", "method": {"name": "r²SCAN+rVV10", "program": "dft"}, "notes": ["A learned potential took the relaxation's first steps, and DFT finished it. No distortion of lower symmetry was looked for, except any that an order of spins or orbitals brings, so the crystal may be unstable against one.", "The hull is built from a list of measured and predicted phases of these elements, in the same method. Most of those were relaxed by a learned potential and then loosely by DFT, which in a few left the potential's cell as it was.", "Our list of phases has no other structure of this formula, so none was compared.", "The gap in r²SCAN+rVV10 is typically 20 to 30% too narrow, by our tests.", "r²SCAN+rVV10 can choose the wrong magnetic order, or give one to a crystal that really has none."], "caution": "Some of these results are doubtful; see the notes after them.", "structure": {"cell": {"a": 7.077, "b": 15.966, "c": 7.101}, "sites": [["Cs", "8j", 0.2053, 0.1839, 0], ["Na", "4a", 0, 0, 0.25], ["Gd", "4b", 0.5, 0, 0.25], ["P", "8j", 0.2237, 0.4107, 0]], "relaxed_in": "r²SCAN+rVV10", "before_relaxation": {"source": "a calculated one, made by putting other elements into a structure from the Materials Project or the Crystallography Open Database and relaxing it with the learned potential PET-OMat", "space_group": "Ibam", "cell": {"a": 7.228, "b": 16.148, "c": 7.195}, "sites": [["Cs", "8j", 0.2037, 0.1819, 0], ["Na", "4a", 0, 0, 0.25], ["Gd", "4b", 0.5, 0, 0.25], ["P", "8j", 0.2214, 0.4125, 0]]}}, "values": {"formation_energy_eV_per_atom": -0.874, "energy_above_hull_meV_per_atom": 0, "cohesive_energy_eV_per_atom": 3.22, "band_gap_eV": 1.39, "gap_is_direct": false, "least_direct_gap_eV": 1.59, "density_g_per_cm3": 4.21, "volume_Å3_per_atom": 33.43, "magnetic_order": "ferromagnetic", "kind_of_order_is_decided_in_this_method": false, "net_moment_μB_per_formula_unit": 7.0, "dimensions_of_bonding": 3, "is_polar": false, "nearest_neighbours_Å": {"Gd–P": 2.77, "Na–P": 3.0, "Cs–P": 3.62}, "neighbours": {"Cs": "5 P at 3.62 to 3.97 Å and 2 Na at 3.73 Å [1 more P at 4.39 Å]", "Na": "4 P at 3.00 Å [NaP₄ tetrahedron, angles 99 to 123°]", "Gd": "4 P at 2.77 Å, 2 Na at 3.54 Å and 2 Gd at 3.55 Å [GdP₄ tetrahedron, angles 100 to 118°]", "P": "2 Gd at 2.77 Å, 2 Na at 3.00 Å and 5 Cs at 3.62 to 3.97 Å"}, "shortest_distances_of_other_pairs_Å": {"Na–Na": 3.55}, "lowest_mixture_of_other_formulas": [{"formula": "Cs3P", "space_group": "P6_3cm", "share_of_atoms": 0.444, "formation_energy_eV_per_atom": -0.35, "structure_is_by_analogy": true}, {"formula": "GdP", "space_group": "Fm-3m", "share_of_atoms": 0.333, "formation_energy_eV_per_atom": -1.804, "structure_is_from": "the Materials Project"}, {"formula": "Na3P", "space_group": "P6_3/mmc", "share_of_atoms": 0.222, "formation_energy_eV_per_atom": -0.464, "structure_is_from": "the Materials Project"}], "energy_above_that_mixture_meV_per_atom": -14}, "notes_on_the_results": {"notes": ["Another state ties with parallel spins, which are shown by convention.", "Through its 4 P, Na shares edges with 2 Na and 2 Gd, and corners with 4 Gd. Through its 4 P, Gd shares edges with 2 Na and 2 Gd, and corners with 4 Na. That count leaves out Cs.", "The formation energy is relative to bcc Cs, bcc Na, ferromagnetic hcp Gd and black P (measured enthalpies usually start from red P or else from white P, which lies higher).", "The relaxed crystal is itself among the listed phases, one from our own calculations.", "The magnetic order is undecided, since the lowest states are too close to rank with confidence.", "The gap depends on the order: in r²SCAN+rVV10 and on the same k-points, another state, with opposed spins and no net moment, has a gap that is 0.16 eV wider.", "The band gap is indirect, from a point near k = (0.52, 0, 0) to Γ. Both edges of the gap belong to the majority spin. The least direct gap within one spin lies at a point near k = (0.5, 0, 0). Here k is in the reciprocal axes of the conventional cell."], "on_the_method": {"known_error": "On compounds with a large volume per atom in our tests, it missed measured formation enthalpies by 0.06 eV per atom and volumes by 1.7% on average. Its competing phases and elements may have used any of our builds. Put on one zero, their energies agreed within 0.13 meV per atom in nine of ten, but about one magnetic run in fifty ended in another state."}}, "run_times": {"relaxation_and_ground_state": ["r²SCAN+rVV10 single point, 5 runs (12 atoms, spin-polarised): from 17 s to 35 s (both of those: 48 k-points, light settings) on 4 vCPUs (Intel Xeon), summing to 2.1 min.", "r²SCAN+rVV10 single point, 9 runs (spin-polarised): from 7 s (24 atoms, 16 k-points, light settings) to 48 s (24 atoms, 64 k-points) on 16 vCPUs, summing to 2.2 min.", "r²SCAN+rVV10 relaxation (12 atoms, 32 k-points, spin-polarised, 5 steps): 15 s on 16 vCPUs (Intel Xeon).", "r²SCAN+rVV10 single point with band energies, 2 runs (12 atoms, 128 k-points, spin-polarised): 12 s (bands at 12 k-points) and 21 s (bands at 30 k-points) on 16 vCPUs.", "Together these used 56 vCPU-minutes."]}}